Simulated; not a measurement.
{"fragment": "CHCHCHCCH", "formula": "C5H4", "face": "IrSi(011)", "about": "Part of a network of reactions for the thermal atomic layer deposition of IrSi on itself. The slab was cut from the crystal at rev-vdW-DF2's lattice (a = 5.556, b = 3.295, c = 6.265 Å), and is 7.4 Å thick, with its lowest 50% of atoms held and Si outermost. In rev-vdW-DF2 it had the lowest surface energy, by only 1 to 3%, of 38 endings of 9 low-index faces that aren't polar, each in its smallest cell, at chemical potentials midway between those of the film's equilibria with its two neighbouring solids. In rev-vdW-DF2's tests of this slab with Cl, CO and an adatom, a finer k-mesh than the energies' moved an energy of adsorption by up to 0.03 eV (1.6%), and more held layers by 0.07 eV (4.1%), where the percentages are of those energies' mean size.", "method": "Plane-wave PAW DFT. rev-vdW-DF2 made the structures and vibrations, from starts that learned potentials proposed, and r²SCAN+rVV10, optB88-vdW and RPBE are single points on those structures. optB88-vdW is close kin to rev-vdW-DF2, so their agreement shows little, and RPBE has no dispersion, so it binds large fragments too weakly. A star marks what is adsorbed. Each fragment is alone in its cell on a clean face, where a film that grows is crowded and rough. Energies are electronic, with no zero-point energy unless they say so. The slab is Ir48Si48, with its lowest 48 atoms held, in a cell of 1.57 nm² by 25 Å, with a dipole correction. Its k-mesh is 2×2 shifted for structures and 2×2 shifted for energies, which are extrapolated from a Gaussian smearing of 0.2 eV. Each energy had a search for lower electronic states. rev-vdW-DF2's also tested for a magnet, and the other methods have spin only where it found one. Free molecules and solids were relaxed in rev-vdW-DF2 too, in cells and meshes of their own, and each method has one cutoff for them and the slab. Atoms count as bonded within 1.22 times the sum of their covalent radii plus 0.1 Å, and hollows of different stacking aren't told apart. Wavenumbers are with the slab held still, so by the reduced mass the stretch of a bond to one of its atoms is too low, by up to about half where that atom is much the lighter.", "search": "The learned potential PET-MAD relaxed 112 starts, which were made by docking it at random sites. It then tried 96 changes to the lowest. Another learned potential relaxed 144 more starts. DFT relaxed 5 of the proposed structures.", "known_errors": ["Against 9 binding energies of H, O and small molecules on Ru, Rh and Ir, derived from measurements, the mean absolute error was 0.33 eV (29% of the mean size) in rev-vdW-DF2, 0.49 (43%) in r²SCAN+rVV10, 0.33 (29%) in optB88-vdW and 0.29 (25%) in RPBE. In rev-vdW-DF2, all of them were too strong. RPBE's error is mostly that of NH₃ and two alkanes, which it binds too weakly or not at all. In rev-vdW-DF2, 7 differences between them of over 0.2 eV (0.61 on average) were 25% off, and 100% had the right sign. So rev-vdW-DF2 missed our pass mark (0.2 eV and 25%, with differences under 50% off and 85% right in sign). Trends between faces are barely tested. No measured case had a halogen, a precursor or a large ligand, or was on Mo or a compound.", "A random 75 early fragments were searched again, about three times as hard and from another seed. In rev-vdW-DF2 that found a state over 0.1 eV lower (3% of a mean formation energy) in 6 of them, by at most 0.8 eV. The larger ones among them had had about 50 to 65 starts on PET-MAD, where later ones have 112."], "first_starts_that_became_something_else_on_PET-MAD": {"cyclo[CCHCHCHCH]*": 3}, "formation_energy_eV": {"reaction": "5 CH4(g) → CHCHCHCCH* + 8 H2(g)", "rev-vdW-DF2": 5.71, "r²SCAN+rVV10": 6.2, "optB88-vdW": 5.79, "RPBE": 7.34, "range": "1.63 eV, 26% of their mean size (0.49 eV without RPBE)", "signs": "agree"}, "in_rev-vdW-DF2": {"bonded": "C to 1 Ir and 1 Si (×2); C to 2 Ir", "bonds_to_the_slab_Å": {"C1–Si(s)": [1.88], "C1–Ir(s)": [2.33], "C3–Si(s)": [1.88], "C3–Ir(s)": [2.33], "C8–Ir(s)": [2.04, 2.19]}, "own_bonds_Å": {"C1–H2": 1.1, "C1–C3": 1.43, "C3–C4": 1.44, "C4–H5": 1.1, "C4–C6": 1.38, "C6–H7": 1.1, "C6–C8": 1.45, "C8–H9": 1.1}, "bader_charge_e": -1.53, "bader_charges_e": {"C1": -0.72, "H2": 0.05, "C3": -0.7, "C4": -0.0, "H5": 0.03, "C6": -0.02, "H7": 0.03, "C8": -0.22, "H9": 0.03}, "work_function_eV": {"clean": 4.95, "with_it": 4.67}, "d_band_centre_of_the_bonded_atoms_when_clean_eV": -2.12, "largest_move_of_a_slab_atom_Å": 0.39, "wavenumbers_cm-1": "134 199 263 312 377 390 457 491 561 655 736 747 825 855 922 978 1096 1151 1217 1253 1265 1401 1495 2972 3003 3005 3028", "poses_and_their_eV_above_it_on_the_structures_mesh": [["C to 1 Ir and 1 Si (×2); C to 2 Ir", 0.0], ["C to 2 Ir; C to 1 Ir and 1 Si (×2)", 0.03], ["C to 1 Ir and 1 Si; C to 1 Ir; C to 1 Si", 0.13], ["C to 1 Ir and 1 Si (×2); C to 1 Ir", 0.37]], "structure_Å": "C1 0.00 0.00 1.41; H2 0.19 -0.88 2.04; C3 1.05 0.98 1.34; C4 2.26 0.84 2.11; H5 2.26 0.05 2.87; C6 3.39 1.62 2.04; H7 4.14 1.41 2.82; C8 3.81 2.67 1.14; H9 4.46 3.40 1.65; Ir(s) 0.83 0.01 -0.77; Si(s) -1.44 0.00 0.21; Si(s) 0.87 2.40 0.12; Ir(s) 2.95 3.47 -0.52; Ir(s) 5.06 1.73 -0.39"}, "run_times": ["a search for a fragment's poses with the learned potential PET-MAD (105 atoms): 748 s on 16 vCPUs (Intel Xeon).", "relaxations with a learned potential, and not DFT (105 atoms): 18 s on one shared H100.", "rev-vdW-DF2 relaxation of a slab, 6 runs (96 to 105 atoms): 55 to 871 s each on 16 vCPUs (AMD EPYC, Intel Xeon).", "rev-vdW-DF2 single point on a slab, with a search for lower electronic states, 3 runs (96 to 105 atoms): 29 to 281 s each on 16 vCPUs (AMD EPYC).", "r²SCAN+rVV10 single point on a slab, with a search for lower electronic states, 2 runs (96 to 105 atoms): 116 to 154 s each on 16 vCPUs (AMD EPYC).", "optB88-vdW single point on a slab, with a search for lower electronic states, 2 runs (96 to 105 atoms): 31 to 52 s each on 16 vCPUs (AMD EPYC).", "RPBE single point on a slab, with a search for lower electronic states, 2 runs (96 to 105 atoms): 21 to 61 s each on 16 vCPUs (AMD EPYC, Intel Xeon).", "rev-vdW-DF2 force constants of an adsorbate by finite differences in the DFT code, 2 runs (105 atoms): 581 to 882 s each on 16 vCPUs (AMD EPYC)."]}